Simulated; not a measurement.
{"formula": "Ba4Ga6O12S", "space_group": "I-43m", "property": "Bader charges", "method": {"name": "r²SCAN, with Bader's analysis of the density", "program": "our DFT code", "known_error": "In our tests on over 100 crystals, our DFT code's and VASP's mean charges of an element differed by 0.01 e in the median, and by about 0.3 e at most, in perchlorates, where our DFT code's match a calculation with all the electrons."}, "notes": ["A Bader charge is not an oxidation state: in a salt it's usually smaller, and in an alloy it also counts how the atoms share the space.", "Our own script averages the atoms' charges, and gives any maximum of the density on a bond between two like atoms of a non-metal or metalloid to those atoms.", "The remaining notes are on the crystal's structure and ground state.", "The gap in r²SCAN is typically 20 to 30% too narrow, by our tests."], "values": {"mean_charges_e": {"Ba": 1.6, "Ga": 1.94, "O": -1.38, "S": -1.49}, "mean_basin_volumes_Å3": {"Ba": 28.8, "Ga": 9.5, "O": 18.5, "S": 51.6}}, "structure": {"cell": {"a": 9.729}, "sites": [["Ba", "8c", 0.1849, 0.1849, 0.1849], ["Ga", "12d", 0.25, 0.5, 0], ["O", "24g", 0.1577, 0.1577, 0.4543], ["S", "2a", 0, 0, 0]], "relaxed_in": "r²SCAN", "starting_structure": "a calculated one from the Open Quantum Materials Database"}, "ground_state": {"method": "r²SCAN", "program": "our DFT code", "energy_above_hull_meV_per_atom": 40, "magnetic_order": "none"}, "notes_on_the_results": {"notes": ["The basins leave out 3% of the cell, where the density is under 0.001 electrons per bohr³."]}, "run_times": {"this_property": ["Our DFT code, r²SCAN single point with Bader charges (23 atoms, 5×5×5 k-mesh): 30 s on 4 vCPUs (AMD EPYC)."]}}